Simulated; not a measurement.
{"formula": "Ca2Zn15In2", "space_group": "R-3m", "property": "plasma frequency and Fermi velocity", "method": {"name": "r²SCAN", "program": "The DFT code and BoltzTraP2 26.3.1", "known_error": "In our tests on 28 metals, its plasma frequencies missed the measured ones by 13% in the median and were mostly too high, most of all in the magnets Fe and FeSn, at 1.7 and 2.6 times the measured."}, "notes": ["BoltzTraP2 interpolated the bands from 1353 irreducible k-points. The sums over the Fermi surface are at 300 K, without spin–orbit coupling. The plasma frequency is Drude's, unscreened. All electrons are taken to have one mean free path λ, which isn't calculated. Correlations that make electrons heavier are left out."], "structure": {"cell": {"a": 9.159, "c": 13.162}, "sites": [["Ca", "6c", 0, 0, 0.3437], ["Zn", "9d", 0.5, 0, 0.5], ["Zn", "18f", 0.3077, 0, 0], ["Zn", "18h", 0.1597, 0.8403, 0.4895], ["In", "6c", 0, 0, 0.106]], "relaxed_in": "r²SCAN", "starting_structure": "a calculated one from the Alexandria database"}, "values": {"plasma_frequency_eV": 4.54, "rms_fermi_velocity_1e5_m_per_s": 7.47, "resistivity_times_mean_free_path_1e-16_ohm_m2": 19.1, "lowest_plasma_frequency_eV": 4.33, "highest_plasma_frequency_eV": 4.64, "resistivity_times_mean_free_path_along_best_axis_1e-16_ohm_m2": 18.2, "resistivity_times_mean_free_path_along_worst_axis_1e-16_ohm_m2": 21.1}, "ground_state": {"method": "r²SCAN", "program": "dft", "energy_above_hull_meV_per_atom": 56, "magnetic_order": "none"}, "notes_on_the_results": {"notes": ["The plasma frequency is 4.64 eV in the ab plane and 4.33 along c, with a root mean square of 4.54. On their own k-mesh, these sums have 0.24 states per eV and atom at the Fermi level.", "The resistivity times λ is 18.2 × 10⁻¹⁶ Ω m² in the ab plane and 21.1 along c, with a harmonic mean of 19.1."]}, "run_times": {"this_property": ["r²SCAN single point with band energies, 9 runs (19 atoms, 175 k-points): from 12 s (bands at 35 k-points) to 1.8 min (bands at 1,353 k-points) on 16 vCPUs, summing to 8.6 min.", "BoltzTraP2, band interpolation and Boltzmann transport, 5 runs (19 atoms): from 4 s (6 bands, 35 irreducible k-points) to 17 s (7 bands, 1,353 irreducible k-points) on 4 vCPUs (AMD EPYC), summing to 45 s.", "Together these used 2.3 vCPU-hours."]}}